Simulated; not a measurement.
{"stack_from_the_bottom_up": "Ru(0001) | about 7.5 C atoms per nm² | Ru(0001)", "subject": "The electrical resistance and the adhesion of a join that holds foreign atoms, such as an etch, a precursor or the air leaves, as at the floor of a via in a chip's wiring.", "series": ["Conductors on both sides of about 7.5 C atoms per nm² (what changes is the conductor)", "Ru(0001) | about 7.5 C atoms per nm² | another conductor (what changes is that conductor, and with it the match of the lattices)", "C between two crystals of Ru(0001) (what changes is its amount)", "About 7.5 foreign atoms per nm² between two crystals of Ru(0001) (what changes is their element)"], "method": {"structure": "Plane-wave PAW r²SCAN in our DFT code, at 0 K, with a smooth cutoff centred on 450 eV and no spin–orbit coupling. The slab has 94 atoms and 57 Å², with vacuum beyond it and a dipole correction. Its crystals share one plane lattice, at which each bulk was relaxed along the normal. Each lead's outer planes keep that bulk's spacing, and the upper ones move as one block. The rest was relaxed with 12 k-points in the plane and 0.2 eV of Gaussian smearing, without spin.", "search": "The learned potentials PET-MAD-XS and PET-MAD proposed forms, in 765 relaxations and short anneals. Those varied each crystal's translation and twin, the foreign atoms' places, and the number of each lead's atoms at its face (by whole formula units), which come from or go to its bulk. 4 of 4 independent searches ended within 0.01 J/m² of PET-MAD's lowest. r²SCAN relaxed 13 forms, and the lowest that kept both leads' crystals whole is given. The faces, their orientation and the repeat were chosen, and the foreign atoms were kept at the join and from forming a gas's molecules, so their loss wasn't tried.", "resistance": "Landauer transmission at zero bias between two semi-infinite perfect crystals, from plane-wave PAW DFT in our DFT code, in r²SCAN, PBEsol and LAK (the meta-GGA of Lebeda, Aschebrock and Kümmel), all on one structure. The junction's potential comes from a slab of 193 atoms, with about 15 Å or more of each crystal, k-points that span 38 Å or more, a Gaussian smearing of 0.1 eV and no search for lower electronic states. Each crystal's potential comes from a bulk run of its own. The plane waves fade out smoothly around 450 eV in r²SCAN, 390 eV in PBEsol and 570 eV in LAK. The conductance per area, G, is averaged over the electrons' energies at 300 K, with the atoms at rest, and is summed over 100 inequivalent k-points in r²SCAN, on a fixed mesh of 14×14. With G₁ and G₂ the perfect crystals' ballistic conductances, the specific resistance is 1/G − (1/G₁ + 1/G₂)/2, a formula that takes the arriving electrons' directions to be randomised. 1 fΩ m² is 10⁻¹⁵ Ω m².", "adhesion": "The work of separation is the least that was found for a cut at the join, with the foreign atoms free to take any place on either face, so a fast crack may need more. The leads' atoms only relax after each such move, though that can rebuild a face. None comes from or goes to the bulk on parting, so the faces keep any vacancies of the join. The potentials relaxed 695 partings, and r²SCAN their best 6. Those came from two independent searches, whose works agreed within 0.01 J/m². They tried other places for the foreign atoms only in cuts that ran among them or within about a plane of the nearest, though then from any depth, and only relaxed the other cuts. Each half keeps the stack's plane lattice, and was shaken and relaxed by r²SCAN, with no other search for reconstructions. The energies are single points with 28 k-points and 0.15 eV of smearing, extrapolated to none, each with a search for lower electronic states, which tries other magnetic orders in r²SCAN only. PBEsol and RPBE use r²SCAN's structures, scaled evenly to their own mean volume of the two leads."}, "checks_and_errors": {"resistance": "This method missed its lab check. On sharp joins of 27 pairs of elemental metals, the main method differed from the resistances measured in cold, mostly sputtered multilayers by a factor of 1.8 on average, with 16 too high, and several off by over threefold. A magnet counted by a quarter of the sum of its two spins' resistances. Without the 4 pairs that mix most in those samples the mean factor was 1.6. Where two pairs' measurements differ by over 75%, it ordered them rightly 83% of the time. Through a layer of h-BN it was many orders of magnitude under the one measurement, whose transferred sheet may not have been in clean contact. We found no usable measurement for a conducting liner, a residue or a compound's join. As a second code, SIESTA with TBtrans repeated 88 of our smaller junctions in PBEsol, on the same structures and by the same formula. Of those, 53 had a liner or residue, and 81 were drawn at random. It gave no result on 2 more. It hadn't finished 2 more. Our DFT code's whole resistance differed from SIESTA's by a median 1.9%, and by at most 17%.", "adhesion": "Works of adhesion missed our lab check, on 12 similar pairs, nearly all with Cu. Clean cells at 0 K differed from the measurements, most of which were made hot, by 99% of their size on average (10 too high).", "our_tests_of_these_stacks": "In 12 stacks, longer leads with refined k-points moved the resistance by under 4%, but by 9% through graphene. In eight, denser k-points moved the work by under 1%. The structure is far less sure. Nearly tied forms have differed twofold in resistance. In ten such joins a repeat of 1.6 to 2 times the area, with nearly the same amount, changed the resistance by a median 11% and by up to 33%. It changed the work by a median 11% and by up to 43%, except that the weakest join's doubled. Those changes include any misses of the searches. In 12 drawn at random, a search of twice the effort from another seed ended over 0.01 J/m² lower twice and higher twice, by up to 0.09 J/m² (about 4% of a typical work). ", "limits": "A join with foreign atoms is in the lowest form that was found with the conductors' faces free to rearrange, and not as a process would leave it. Leads of one conductor are aligned or twinned, so their clean join has no ordinary grain boundary and little or no resistance, whereas two conductors' has its own. The repeat is too small for wide islands. Semilocal functionals can make an oxide or a halide conduct too well."}, "layers_in_r²SCAN": {"lower Ru": {"crystal": "hcp", "surface_cells": 9, "principal_strains_in_the_plane_percent": [0.0, 0.0], "strain_along_the_normal_percent": 0.0}, "C": {"atoms": {"C": 4}, "atoms_per_nm2": 7.0, "range_of_their_heights_A": 0.0}, "upper Ru": {"crystal": "hcp", "surface_cells": 9, "principal_strains_in_the_plane_percent": [0.0, 0.0], "strain_along_the_normal_percent": 0.0, "least_angle_between_its_closest_rows_and_those_of_the_crystal_below_deg": 0}, "the_conductor's_atoms_at_the_join_beyond_two_perfect_faces": 0}, "resistance": {"by_method": {"r²SCAN": {"specific_resistance_fOhm_m2": 0.51, "conductance_per_fOhm_m2": 0.9098, "perfect_crystal's_ballistic_conductance_per_fOhm_m2": 1.7, "percent_of_channels_reflected": 46.4, "change_in_the_resistance_on_every_other_k_point_percent": -0.5}, "PBEsol": {"specific_resistance_fOhm_m2": 0.5, "conductance_per_fOhm_m2": 0.9155, "perfect_crystal's_ballistic_conductance_per_fOhm_m2": 1.69, "percent_of_channels_reflected": 45.8, "change_in_the_resistance_on_every_other_k_point_percent": 0.0}, "LAK": {"specific_resistance_fOhm_m2": 0.526, "conductance_per_fOhm_m2": 0.8994, "perfect_crystal's_ballistic_conductance_per_fOhm_m2": 1.71, "percent_of_channels_reflected": 47.3, "change_in_the_resistance_on_every_other_k_point_percent": -1.2}}, "range_across_methods_as_percent_of_their_mean": 5.0, "what_it_adds_to_a_via_of_10_by_10_nm_in_r²SCAN_ohm": 5.1}, "adhesion": {"the weakest cut": {"work_of_separation_J_m2": {"r²SCAN": 4.66, "PBEsol": 5.2, "RPBE": 3.9}, "C_atoms_on_each_half": {"lower": 2, "upper": 2}, "outer_layers_of_each_relaxed_half_ending_at_its_face": {"lower": "9 Ru / 9 Ru / 2 C", "upper": "9 Ru / 9 Ru / 2 C"}, "work_functions_of_the_parted_faces_in_r²SCAN_eV": {"lower half": 5.44, "upper half": 5.44}}}, "other_low_forms": [{"r²SCAN_energy_over_the_given_form_J_m2": 0.032, "r²SCAN_specific_resistance_fOhm_m2": 0.48}, {"r²SCAN_energy_over_the_given_form_J_m2": 0.092, "r²SCAN_specific_resistance_fOhm_m2": 0.49}], "with_copper_for_comparison": {"Cu(111) | about 7.5 C atoms per nm² | Cu(111)": {"specific_resistance_fOhm_m2": {"r²SCAN": 0.567, "PBEsol": 0.557, "LAK": 0.581}, "work_of_separation_J_m2": {"r²SCAN": 2.4, "PBEsol": 2.69, "RPBE": 1.56}}}, "bonds_and_charges_in_r²SCAN": {"C": {"its_atoms": {"C": {"atoms": 4, "mean_bader_charge_e": -0.87}}, "their_neighbours": {"C-C": {"shortest_A": 2.78}, "C-Ru": {"shortest_A": 2.0, "within_2.65_A": {"for_each_atom": 6.0, "mean_A": 2.03}}}, "the_leads'_atoms_that_it_touches_beyond_that_range": {"Ru": {"atoms": 18, "mean_bader_charge_e": 0.19}}}, "the leads' deeper relaxed planes": {"lower Ru": {"Ru": {"atoms": 18, "mean_bader_charge_e": 0.0}}, "upper Ru": {"Ru": {"atoms": 18, "mean_bader_charge_e": 0.0}}}, "net_bader_charge_e_per_nm2": {"C": -6.1}}, "notes": ["From the bottom up, the repeat's layers of atoms around the C are 9 Ru / 9 Ru / 4 C / 9 Ru / 9 Ru, with 2.1, 1.2, 1.2 and 2.1 Å between their mean heights. The plane there that the fewest bonds between the leads' atoms cross has 35% as many as in the lower crystal, counting a bond as fading from 2.72 to 3.04 Å."], "structure": {"about": "The relaxed slab. Its first 18 atoms and its next 18 are perfect crystal, which the lower and the upper lead continue.", "cell_A": [[8.1127, 0.0, 0.0], [-4.0563, 7.0258, 0.0], [0.0, 0.0, 33.0]], "atoms_A": [["Ru", 0.0, 0.0, 8.631], ["Ru", -1.352, 2.342, 8.631], ["Ru", -2.704, 4.684, 8.631], ["Ru", 2.704, 0.0, 8.631], ["Ru", 1.352, 2.342, 8.631], ["Ru", 0.0, 4.684, 8.631], ["Ru", 5.408, 0.0, 8.631], ["Ru", 4.056, 2.342, 8.631], ["Ru", 2.704, 4.684, 8.631], ["Ru", -2.704, 6.245, 6.5], ["Ru", 0.0, 1.561, 6.5], ["Ru", -1.352, 3.903, 6.5], ["Ru", 0.0, 6.245, 6.5], ["Ru", 2.704, 1.561, 6.5], ["Ru", 1.352, 3.903, 6.5], ["Ru", 2.704, 6.245, 6.5], ["Ru", 5.408, 1.561, 6.5], ["Ru", 4.056, 3.903, 6.5], ["Ru", 2.703, 4.688, 23.906], ["Ru", 5.407, 0.005, 23.906], ["Ru", 4.055, 2.346, 23.906], ["Ru", -2.705, 4.688, 23.906], ["Ru", -0.001, 0.005, 23.906], ["Ru", -1.353, 2.346, 23.906], ["Ru", -0.001, 4.688, 23.906], ["Ru", 2.703, 0.005, 23.906], ["Ru", 1.351, 2.346, 23.906], ["Ru", 1.351, 5.469, 26.037], ["Ru", 4.055, 0.785, 26.037], ["Ru", 2.703, 3.127, 26.037], ["Ru", 4.055, 5.469, 26.037], ["Ru", 6.76, 0.785, 26.037], ["Ru", 5.407, 3.127, 26.037], ["Ru", -1.353, 5.469, 26.037], ["Ru", 1.351, 0.785, 26.037], ["Ru", -0.001, 3.127, 26.037], ["Ru", -2.66, 6.251, 15.014], ["Ru", -0.028, 1.599, 15.014], ["Ru", -1.289, 3.863, 15.037], ["Ru", -0.067, 6.21, 15.037], ["Ru", 2.771, 1.546, 15.042], ["Ru", 1.355, 3.979, 15.036], ["Ru", 2.686, 6.204, 15.015], ["Ru", 5.387, 1.628, 15.041], ["Ru", 4.008, 3.854, 15.042], ["Ru", -0.001, 0.0, 12.886], ["Ru", -1.358, 2.339, 12.922], ["Ru", -2.705, 4.681, 12.855], ["Ru", 2.705, 0.007, 12.923], ["Ru", 1.354, 2.343, 12.854], ["Ru", -0.001, 4.684, 12.913], ["Ru", 5.406, 0.002, 12.854], ["Ru", 4.056, 2.343, 12.921], ["Ru", 2.709, 4.681, 12.922], ["Ru", -2.702, 6.246, 10.747], ["Ru", -0.001, 1.565, 10.747], ["Ru", -1.352, 3.902, 10.753], ["Ru", -0.003, 6.247, 10.752], ["Ru", 2.706, 1.562, 10.74], ["Ru", 1.353, 3.906, 10.752], ["Ru", 2.702, 6.244, 10.747], ["Ru", 5.407, 1.564, 10.739], ["Ru", 4.055, 3.902, 10.74], ["Ru", 1.331, 5.401, 17.496], ["Ru", 3.989, 0.82, 17.5], ["Ru", 2.768, 3.167, 17.5], ["Ru", 4.029, 5.431, 17.523], ["Ru", 6.742, 0.826, 17.523], ["Ru", 5.411, 3.051, 17.501], ["Ru", -1.285, 5.484, 17.495], ["Ru", 1.397, 0.779, 17.523], ["Ru", -0.048, 3.175, 17.496], ["Ru", 2.698, 4.69, 19.615], ["Ru", 5.405, 0.002, 19.683], ["Ru", 4.055, 2.346, 19.624], ["Ru", -2.702, 4.687, 19.683], ["Ru", -0.001, 0.004, 19.651], ["Ru", -1.348, 2.349, 19.615], ["Ru", -0.001, 4.687, 19.617], ["Ru", 2.704, -0.003, 19.615], ["Ru", 1.351, 2.349, 19.682], ["Ru", 1.35, 5.466, 21.798], ["Ru", 4.053, 0.784, 21.785], ["Ru", 2.704, 3.128, 21.785], ["Ru", 4.055, 5.465, 21.79], ["Ru", 6.758, 0.786, 21.79], ["Ru", 5.409, 3.124, 21.785], ["Ru", -1.351, 5.468, 21.798], ["Ru", 1.354, 0.785, 21.79], ["Ru", -0.002, 3.128, 21.798], ["C", -2.668, 4.623, 16.269], ["C", -0.001, 0.002, 16.269], ["C", 1.388, 2.407, 16.268], ["C", 5.335, 0.002, 16.269]]}, "run_times": ["r²SCAN relaxation of a bulk crystal, in our DFT code (2 atoms): 7 s on 8 vCPUs (AMD EPYC).", "r²SCAN relaxation of the bulk crystals on their common plane lattice, in our DFT code (2 atoms): 11 s on 8 vCPUs (AMD EPYC).", "search for the stack's forms with the learned potentials PET-MAD-XS and PET-MAD, 4 runs (94 atoms): 842 to 1,535 s each on 16 vCPUs (AMD EPYC).", "r²SCAN relaxation of the stack, in our DFT code, 13 runs (93 to 94 atoms): 16 to 23 s each on one H200.", "r²SCAN single point of a strained bulk crystal, in our DFT code (2 atoms): 19 s on 8 vCPUs (AMD EPYC).", "r²SCAN single point, in our DFT code, 5 runs (47 to 94 atoms): 26 to 59 s each on one H200.", "search for the weakest cut with the learned potentials PET-MAD-XS and PET-MAD, 2 runs (94 atoms): 173 to 178 s each on 16 vCPUs (AMD EPYC, Intel Xeon).", "r²SCAN relaxation of one of the parted halves, in our DFT code, 12 runs (46 to 48 atoms): 8 to 15 s each on one H200.", "PBEsol relaxation of a bulk crystal, in our DFT code (2 atoms): 10 s on 8 vCPUs (AMD EPYC).", "PBEsol single point, in our DFT code (47 atoms): 14 s on one H100.", "RPBE relaxation of a bulk crystal, in our DFT code (2 atoms): 7 s on 8 vCPUs (AMD EPYC).", "RPBE single point, in our DFT code, 3 runs (47 to 94 atoms): 14 to 23 s each on one H200.", "PBEsol single point, in our DFT code, 2 runs (47 to 94 atoms): 14 to 27 s each on one H200.", "r²SCAN transmission in our DFT code, 3 runs (193 atoms): 90 to 110 s each on one H200.", "PBEsol transmission in our DFT code (193 atoms): 99 s on one H200.", "LAK transmission in our DFT code (193 atoms): 124 s on one H200."]}